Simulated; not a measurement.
{"formula": "YBi3Cr4O12", "space_group": "Pm", "property": "electric field gradients and quadrupole couplings", "method": {"name": "r²SCAN+U (U = 1 eV on Cr)", "program": "dft", "known_error": "In our tests on 74 crystals, none a known magnet or with a U, 83 quadrupole couplings lay typically 10% from the measured ones, but small ones can be far off, and in four salts with nearly degenerate d orbitals Fe's Mössbauer splittings were mostly 1.6 to 3 times too large."}, "notes": ["The gradients are for atoms at rest. Vzz is the tensor's principal value of largest size. A coupling is the size of eQVzz/h, for the isotope's tabulated quadrupole moment Q (Stone, IAEA, INDC(NDS)-0833, 2021, and for Bi arXiv:2503.19488). A site's number counts its element's sites in the structure's order. The gradients are calculated with harder PAW data than usual, which can change the gradients at elements other than Bi by about a tenth.", "Spin–orbit coupling is left out, which can move the gradients at and beside Bi. In our tests it moved some heavy elements' by next to nothing, and Bi's in Bi₂Se₃ by over half.", "The gradients are those of the magnetic state, whose order, uneven filling of the orbitals or slight distortion can give a site a gradient or an asymmetry that the structure's symmetry forbids. Where it makes a site's atoms differ, the largest is given. An NQR line leaves out the hyperfine field of that order, which would split it.", "The remaining notes are on the crystal's structure and ground state.", "In our tests on oxides, the gap in r²SCAN with a U missed measured ones by 0.5 eV on average, and was about as often too wide as too narrow.", "With spin–orbit coupling a gap in r²SCAN+U is usually too narrow, so it needn't be nearer the real one than the gap without.", "r²SCAN+U can choose the wrong magnetic order, or give one to a crystal that really has none."], "caution": "Some of these results are doubtful; see the notes after them.", "structure": {"cell": {"a": 5.367, "b": 7.697, "c": 5.566, "beta": 90.03}, "sites": [["Y", "1a", -0.0003, 0, 0.0013], ["Bi", "1a", 0.4752, 0, 0.5101], ["Bi", "1b", 0.4964, 0.5, 0.6098], ["Bi", "1b", 0.9783, 0.5, 0.1077], ["Cr", "2c", 0.4846, 0.2467, 0.063], ["Cr", "2c", 0.9847, 0.2476, 0.5616], ["O", "1a", 0.5868, 0, 0.0862], ["O", "1a", 0.8948, 0, 0.5967], ["O", "1b", 0.076, 0.5, 0.538], ["O", "1b", 0.3952, 0.5, 0.0406], ["O", "2c", 0.1788, 0.1987, 0.2603], ["O", "2c", 0.2771, 0.1983, 0.7732], ["O", "2c", 0.6796, 0.292, 0.3636], ["O", "2c", 0.7885, 0.2893, 0.8621]], "relaxed_in": "r²SCAN+U (U = 1 eV on Cr)", "starting_structure": "a guess, made by putting other elements into another crystal's structure, and relaxing or resizing it with learned potentials"}, "values": {"sites": {"Y": {"Vzz_1e21_V_per_m2": -5.81, "asymmetry": 0.19}, "Bi1": {"Vzz_1e21_V_per_m2": -13.2, "asymmetry": 0.09, "Vzz_axis": "at 51° to its shortest bond (to O)", "isotope": "209Bi", "quadrupole_coupling_size_MHz": 134, "highest_NQR_line_MHz": 22.4}, "Bi2": {"Vzz_1e21_V_per_m2": -14.4, "asymmetry": 0.01, "Vzz_axis": "at 49° to its shortest bond (to O)", "isotope": "209Bi", "quadrupole_coupling_size_MHz": 147, "highest_NQR_line_MHz": 24.5}, "Bi3": {"Vzz_1e21_V_per_m2": -15.3, "asymmetry": 0.02, "Vzz_axis": "at 38° to its shortest bond (to O)", "isotope": "209Bi", "quadrupole_coupling_size_MHz": 157, "highest_NQR_line_MHz": 26.1}, "Cr1": {"Vzz_1e21_V_per_m2": -0.3, "asymmetry": 0.6, "isotope": "53Cr", "quadrupole_coupling_size_MHz": 1.1, "highest_NQR_line_MHz": 0.582}, "Cr2": {"Vzz_1e21_V_per_m2": 0.42, "asymmetry": 0.66, "isotope": "53Cr", "quadrupole_coupling_size_MHz": 1.54, "highest_NQR_line_MHz": 0.822}, "O1": {"Vzz_1e21_V_per_m2": 3.95, "asymmetry": 0.45, "isotope": "17O", "quadrupole_coupling_size_MHz": 2.45, "highest_NQR_line_MHz": 0.708}, "O2": {"Vzz_1e21_V_per_m2": -4.46, "asymmetry": 0.61, "isotope": "17O", "quadrupole_coupling_size_MHz": 2.76, "highest_NQR_line_MHz": 0.779}, "O3": {"Vzz_1e21_V_per_m2": -3.28, "asymmetry": 0.45, "isotope": "17O", "quadrupole_coupling_size_MHz": 2.03, "highest_NQR_line_MHz": 0.587}, "O4": {"Vzz_1e21_V_per_m2": -3.41, "asymmetry": 0.4, "isotope": "17O", "quadrupole_coupling_size_MHz": 2.11, "highest_NQR_line_MHz": 0.614}, "O5": {"Vzz_1e21_V_per_m2": 4.13, "asymmetry": 0.86, "isotope": "17O", "quadrupole_coupling_size_MHz": 2.56, "highest_NQR_line_MHz": 0.692}, "O6": {"Vzz_1e21_V_per_m2": 3.78, "asymmetry": 0.27, "isotope": "17O", "quadrupole_coupling_size_MHz": 2.34, "highest_NQR_line_MHz": 0.692}, "O7": {"Vzz_1e21_V_per_m2": 2.74, "asymmetry": 0.38, "isotope": "17O", "quadrupole_coupling_size_MHz": 1.69, "highest_NQR_line_MHz": 0.494}, "O8": {"Vzz_1e21_V_per_m2": 3.36, "asymmetry": 0.46, "isotope": "17O", "quadrupole_coupling_size_MHz": 2.08, "highest_NQR_line_MHz": 0.6}}}, "ground_state": {"method": "r²SCAN+U", "program": "dft", "energy_above_hull_meV_per_atom": 19, "magnetic_order": "antiferromagnetic"}, "notes_on_the_results": {"notes": ["By Löwdin's projections, Bi1's p orbital along the axis of Vzz holds 0.54 electrons, and the two across it 0.52 each on average; Bi2's p orbital along the axis of Vzz holds 0.54 electrons, and the two across it 0.52 each on average; Bi3's p orbital along the axis of Vzz holds 0.55 electrons, and the two across it 0.52 each on average. These counts move charge from anions to cations, so they compare only between sites with like neighbours, and to about 0.03 electron. In our tests an imbalance of under 0.2 electron followed the gradient poorly.", "Where the asymmetry is near 1, Vzz's sign and axis say little."]}, "run_times": {"this_property": ["r²SCAN+U single point with electric field gradients (20 atoms, 180 k-points, spin-polarised, 800 eV cutoff): 5.3 min on 16 vCPUs (AMD EPYC).", "r²SCAN+U single point (20 atoms, 180 k-points, spin-polarised): 89 s on 16 vCPUs (AMD EPYC).", "Together these used 1.8 vCPU-hours."]}}